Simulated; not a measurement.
{"formula": "CuMn(PO4)2", "space_group": "P2_1/m", "property": "relaxed structure and formation energy", "method": {"name": "r²SCAN+U (U = 1.7 eV on Mn)", "program": "dft", "known_error": "On oxides and halides with a U in our tests, it missed measured formation enthalpies by 0.03 eV per atom and volumes by 1% on average. Its competing phases and elements may have used one too. Put on one zero, their energies agreed within 0.13 meV per atom in nine of ten, but about one magnetic run in fifty ended in another state."}, "notes": ["A learned potential took the relaxation's first steps, and DFT finished it. No distortion of lower symmetry was looked for, except any that an order of spins or orbitals brings, so the crystal may be unstable against one.", "The hull is built from a list of measured and predicted phases of these elements, in the same method. Most of those were relaxed by a learned potential and then loosely by DFT, which in a few left the potential's cell as it was.", "The energies of the metals with a U, and of O₂, F₂ and Cl₂, each have a shift that is fitted to measured formation enthalpies.", "A label such as P1 counts that element's sites, in the structure's order.", "The formation energy is relative to fcc Cu, Mn's fitted energy, black P (measured enthalpies usually start from red P or else from white P, which lies higher) and O₂'s fitted energy.", "r²SCAN binds monovalent Cu in oxides too weakly against divalent Cu and the metal, by about 0.1 eV for each Cu atom in our test against measurement. So it makes Cu₂O unstable against CuO and Cu, though the real one is stable.", "r²SCAN+U can choose the wrong magnetic order, or give one to a crystal that really has none."], "caution": "Some of these results are doubtful; see the notes after them.", "values": {"formation_energy_eV_per_atom": -1.991, "energy_above_hull_meV_per_atom": 52, "band_gap_eV": 0.0, "states_at_fermi_level_per_eV_per_atom": 0.1, "unenhanced_sommerfeld_coefficient_mJ_per_K2_per_mol_of_atoms": 0.23, "density_g_per_cm3": 3.52, "volume_Å3_per_atom": 12.14, "magnetic_order": "ferromagnetic", "kind_of_order_is_decided_in_this_method": false, "net_moment_μB_per_formula_unit": 4.0, "dimensions_of_bonding": 3, "is_polar": false, "nearest_neighbours_Å": {"P–O": 1.52, "Cu–O": 1.82, "Mn–O": 1.87}, "neighbours": {"Cu": "4 O (2 at 1.82 and 2 at 1.86 Å) [CuO₄, with angles of 89, 94, 154 and 164°]", "Mn": "6 O (4 at 1.87 to 1.93 and 2 at 2.36 Å)", "P1 and P2": "4 O at 1.52 to 1.56 Å", "O1, O3 and O6": "1 P at 1.52 to 1.53 Å and 1 Mn at 1.87 to 1.93 Å (P–O–Mn 129 to 138°)", "O2 and O4": "1 P at 1.53 to 1.55 Å and 1 Cu at 1.82 Å (P–O–Cu 121 to 133°)", "O5": "1 P at 1.56 Å, 1 Cu at 1.86 Å (P–O–Cu 130°) and 1 Mn at 2.36 Å"}, "shortest_distances_of_other_pairs_Å": {"Cu–Mn": 3.78}, "lowest_mixture_of_other_formulas": [{"formula": "MnPO4", "space_group": "P2_1/c", "share_of_atoms": 0.5, "formation_energy_eV_per_atom": -2.34, "structure_is_by_analogy": true}, {"formula": "Cu2P2O7", "space_group": "C2/c", "share_of_atoms": 0.458, "formation_energy_eV_per_atom": -1.905, "structure_is_from": "the Materials Project"}, {"formula": "O2", "share_of_atoms": 0.042}], "energy_above_that_mixture_meV_per_atom": 52}, "structure": {"cell": {"a": 4.964, "b": 5.946, "c": 9.892, "beta": 93.66}, "sites": [["Cu", "2e", 0.1397, 0.25, 0.1922], ["Mn", "2e", 0.4255, 0.25, 0.7024], ["P", "2e", 0.5922, 0.25, 0.3975], ["P", "2e", 0.9457, 0.25, 0.8899], ["O", "2e", 0.2443, 0.25, 0.866], ["O", "2e", 0.2831, 0.25, 0.3657], ["O", "2e", 0.635, 0.25, 0.5521], ["O", "2e", 0.9068, 0.25, 0.0423], ["O", "4f", 0.219, 0.5547, 0.1802], ["O", "4f", 0.2757, 0.544, 0.6643]], "relaxed_in": "r²SCAN+U (U = 1.7 eV on Mn)", "before_relaxation": {"source": "a calculated one from the Materials Project", "space_group": "P2_1/m", "cell": {"a": 5.16, "b": 6.049, "c": 10.104, "beta": 94.21}, "sites": [["Cu", "2e", 0.1502, 0.25, 0.1867], ["Mn", "2e", 0.4106, 0.25, 0.6973], ["P", "2e", 0.5862, 0.25, 0.3965], ["P", "2e", 0.9444, 0.25, 0.8872], ["O", "2e", 0.2319, 0.25, 0.8592], ["O", "2e", 0.2872, 0.25, 0.3607], ["O", "2e", 0.6204, 0.25, 0.5496], ["O", "2e", 0.9188, 0.25, 0.0389], ["O", "4f", 0.2205, 0.5559, 0.1791], ["O", "4f", 0.2804, 0.5467, 0.6618]]}}, "notes_on_the_results": {"notes": ["The states at the Fermi level are averaged over about 0.1 eV. Its bands overlap so little that this average may be what gives it most of them, so they and the Sommerfeld coefficient are only rough.", "Through its 4 O, Cu shares corners with 2 Mn and 4 P. Through its 6 O, Mn shares an edge with 1 P, and corners with 2 Cu and 4 P. Through its 4 O, P1 shares corners with 1 Cu and 3 Mn. Through its 4 O, P2 shares an edge with 1 Mn, and corners with 3 Cu and 1 Mn.", "Another structure of this formula, one from the Materials Project in space group P2_1/m too, lies 4 meV per atom below the crystal, which counts as a tie, and its volume is about 11% smaller.", "The magnetic order is undecided, since the lowest states are too close to rank with confidence.", "The gap depends on the order: in r²SCAN+U and on the same k-points, another state, with opposed spins and no net moment, has a gap of 0.26 eV.", "Occupations of the d shells' natural orbitals, out of 1 for each spin, with U = 1.7 eV on Mn: Mn, majority 0.99 × 2, 0.98, 0.96, 0.44 and minority 0.24, 0.11, 0.09, 0.08, 0.06.", "The electrons with a U may settle in several states, and this is the lowest that a search found in this cell.", "It has no gap, as the valence and conduction bands overlap, by at least 0.06 eV.", "The crystal comes out as a metal with its U, which suits insulators: a U favours moments, and an order of charges or orbitals that would open a gap can be missed."]}, "run_times": {"relaxation_and_ground_state": ["The learned potential PET-OMat, first guess at the structure, which DFT may not use (24 atoms): 15 s on 4 vCPUs (AMD EPYC).", "r²SCAN+U single point, 20 runs (spin-polarised): from 11 s (24 atoms, 72 k-points, light settings) to 2.7 min (48 atoms, 168 k-points) on 16 vCPUs (AMD EPYC), summing to 10 min.", "r²SCAN+U single point, 2 runs (24 atoms, 16 k-points, spin-polarised, light settings): 14 to 15 s each on 4 vCPUs (AMD EPYC).", "r²SCAN+U search for the lowest filling of the orbitals, 2 runs (24 atoms, 12 k-points, spin-polarised, light settings): 24 to 69 s each on 4 vCPUs (AMD EPYC).", "r²SCAN+U relaxation, 2 runs (spin-polarised): 1.7 min (24 atoms, 140 k-points, 9 steps) and 2.1 min (48 atoms, 36 k-points, 10 steps) on 16 vCPUs (AMD EPYC).", "r²SCAN+U single point with band energies, 5 runs (24 atoms, 336 k-points, spin-polarised): from 40 s (bands at 35 k-points) to 64 s (bands at 240 k-points) on 16 vCPUs (AMD EPYC), summing to 3.9 min.", "Together these used 4.9 vCPU-hours."]}}